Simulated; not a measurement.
{"material": "amorphous SiO₂/largely crystalline HfO₂ with an oxide layer of 50% Ga and 50% Sn", "family": "dipole layers between amorphous silica and largely crystalline hafnia", "design": {"dopant": "Sn", "codopant": "Ga", "share": 50}, "added_cations_1e14_per_cm2": {"Ga": 3.63, "Sn": 3.63}, "method": "Learned potentials made this structure. NEP89 quenched the two films, and PET-MAD relaxed them, and then, with every mass set to 25 u, melted the middle of the stack at 5000 K, held it at 3200 K for 4.5 ps, cooled it to 1400 K in 9 ps and then to 100 K, and relaxed it. r²SCAN at 500 eV (PAW, Γ point, dipole correction) then relaxed it for up to 12 steps, towards 0.12 eV/Å. Atoms tagged 0 stayed where the potentials put them, and those tagged 2 moved as one body. The undoped stacks' and crystalline oxides' values were calculated beforehand in the DFT code, with the same PAW files. A threshold shift is the vacuum step of a blank, which is the same stack with a layer of HfO₂, less this stack's.", "check_against_measurements": "This method missed its check: for six elements, differences between mean shifts were 0.32 V off, where 0.25 was allowed and predicting no change gives 0.44. That supports a large change's direction, and not its size. The other quantities are unchecked. No measured shift was compared for Ga. No measured shift was compared for Sn.", "limits": "There is no silicon channel, gate metal or fixed charge, and the layer was put at the interface by hand. The potentials have no explicit long-range electrostatics. PET-MAD's energies favour large dipoles more than r²SCAN's do, so it probably exaggerates differences between layers. The slab's free faces can set its gap. The melt's height is fixed by an assumed volume for each oxide, which the added thickness mostly repeats.", "note": "This is one small glass. Its step scatters from glass to glass by 0.6 to 1.2 V, depending on the layer, so only the mean of many is a prediction. A state's shares are as the DFT code divides it among the atoms, and another division would give other shares.", "zero_of_the_shifts": "The blank only adds HfO₂ to HfO₂, which should shift nothing, yet its vacuum step lies 0.26 ± 0.05 V from that of the stack with no layer, for an unknown cause. So the zero of these shifts is unsure by about that much, and those from the blank were mostly more negative than the measured ones.", "threshold_shift_of_all_cells_V": {"mean": 0.035, "standard_error": 0.071, "cells": 122, "mean_from_the_stack_with_no_layer": 0.296}, "left_out_of_the_mean_because": "the gap was under 0.2 eV", "r2SCAN": {"vacuum_step_hafnia_less_silica_eV": -2.063, "slab_gap_eV": 0.023, "highest_filled_state_shares": {"Si": 0.0, "O": 0.93, "Hf": 0.04, "Sn": 0.02, "Ga": 0.01}, "lowest_empty_state_shares": {"Si": 0.0, "O": 0.95, "Hf": 0.02, "Sn": 0.01, "Ga": 0.02}, "threshold_shift_V": 0.131, "largest_force_left_eV_per_angstrom": 0.082, "dopants": {"Ga": {"effective_coordination_number": 4.49, "oxygen_bond_angstrom": 1.892, "share_of_its_oxygens_on_Si": 0.17, "share_of_its_oxygens_on_Hf": 0.83}, "Sn": {"effective_coordination_number": 4.16, "oxygen_bond_angstrom": 2.029, "share_of_its_oxygens_on_Si": 0.2, "share_of_its_oxygens_on_Hf": 0.73}}, "Si_O_Si_bridges": 45, "oxygens_on_one_Si": 6, "O_O_bonds": 0}, "structure_from_the_learned_potentials": {"cell_angstrom": [10.5, 10.5, 29.0], "elements": "Si O O O O Si Si O O O Si O Si O O Si Si O Si Si O O O O O O O Si O O Si O O O O O O O Si O Si Si O O Si O Si O O O O Si O O O O Si O O O Si O O Si O O Si O O Si Si Si O Hf Hf O O O O O O O O Hf O Hf O O O O O Hf O Hf O Hf O O O O O Hf Hf O O Hf Hf O O O O O Hf Hf O O O O Hf Hf O O O O Hf Hf O O O O Hf Hf O O Hf Hf O Hf Hf O O O Hf O Sn O Sn O Sn O Ga Ga O O Sn O O O Ga O O O O O O Ga", "tags": "0000010110110111001010101011001011000011011001010110110111100001101001002212221211111122212121211221211122121112221111221221121112222221122122111111111111111111111111", "positions_angstrom": [[2.89, 8.423, 5.825], [7.888, 6.806, 6.173], [8.286, 2.009, 7.151], [9.665, 8.575, 5.677], [4.387, 8.602, 5.25], [10.238, 3.09, 12.849], [6.776, 9.222, 8.706], [4.104, 3.592, 9.577], [0.422, 4.58, 12.723], [8.072, 8.752, 7.842], [9.792, 8.704, 11.154], [0.386, 5.442, 10.246], [1.938, 3.24, 6.892], [7.263, 0.213, 9.283], [0.664, 8.241, 15.126], [9.398, 5.944, 9.883], [1.843, 8.073, 8.366], [3.144, 2.26, 6.412], [5.142, 7.836, 14.361], [1.388, 6.0, 6.367], [6.232, 4.174, 12.014], [4.971, 0.527, 5.66], [0.507, 8.167, 12.049], [1.742, 9.541, 5.468], [8.355, 5.116, 10.815], [8.966, 5.626, 8.361], [9.445, 7.571, 10.022], [7.754, 3.821, 11.616], [0.643, 9.047, 7.825], [0.4, 2.81, 6.588], [0.368, 1.166, 10.225], [2.182, 4.626, 6.129], [3.052, 8.974, 12.128], [8.646, 3.461, 12.913], [7.006, 9.18, 5.415], [5.868, 2.868, 6.104], [1.496, 6.551, 7.898], [10.315, 5.756, 6.069], [2.032, 7.935, 11.535], [6.456, 8.517, 10.198], [8.16, 8.385, 6.248], [6.975, 1.111, 10.616], [8.44, 8.688, 12.043], [10.125, 0.452, 6.197], [8.85, 5.644, 6.738], [1.998, 1.486, 10.064], [0.329, 9.528, 6.287], [2.082, 8.172, 9.916], [4.987, 1.571, 8.163], [10.477, 2.159, 11.476], [2.302, 6.364, 11.845], [9.874, 1.693, 7.169], [10.284, 10.18, 10.624], [6.831, 0.118, 11.869], [2.157, 7.042, 5.39], [6.05, 8.468, 13.088], [6.865, 8.998, 11.786], [2.25, 3.848, 11.159], [4.97, 1.965, 16.106], [5.635, 9.435, 7.58], [4.702, 1.822, 6.571], [6.578, 3.609, 8.466], [3.113, 8.473, 7.442], [1.338, 5.108, 11.524], [2.208, 0.196, 15.018], [1.97, 3.516, 8.477], [2.603, 3.014, 9.86], [10.328, 1.296, 8.654], [8.047, 4.34, 6.274], [5.38, 2.742, 9.201], [7.188, 3.207, 6.996], [5.518, 9.542, 5.966], [3.557, 2.111, 21.923], [0.056, 0.641, 23.316], [2.045, 9.114, 16.256], [7.052, 2.11, 21.927], [5.302, 4.598, 23.693], [5.307, 7.039, 23.744], [6.558, 3.82, 17.777], [5.308, 9.848, 23.689], [8.75, 7.525, 16.582], [3.531, 3.839, 14.177], [9.929, 4.995, 15.595], [3.514, 10.199, 19.545], [5.344, 3.774, 20.106], [10.437, 4.961, 19.532], [0.053, 4.638, 21.736], [0.051, 7.362, 21.93], [0.062, 9.89, 21.732], [7.109, 1.276, 18.156], [1.809, 9.845, 23.687], [7.018, 10.315, 19.614], [3.554, 4.639, 21.737], [3.464, 4.783, 19.674], [0.054, 2.113, 21.93], [7.194, 4.695, 19.57], [1.804, 3.45, 20.135], [3.555, 7.36, 21.933], [8.802, 4.598, 23.691], [1.876, 2.598, 16.295], [7.059, 7.358, 21.924], [1.813, 2.32, 18.404], [8.474, 7.304, 18.675], [8.615, 5.24, 18.009], [1.809, 1.786, 23.739], [3.557, 0.64, 23.314], [5.232, 7.828, 18.081], [8.801, 7.042, 23.75], [6.7, 4.635, 14.933], [2.059, 7.034, 16.911], [8.882, 8.729, 20.033], [3.561, 9.884, 21.732], [7.055, 5.892, 23.32], [8.803, 3.228, 22.218], [3.91, 6.523, 18.79], [5.561, 1.854, 10.518], [1.731, 5.893, 19.942], [8.812, 3.374, 19.896], [7.054, 0.643, 23.318], [8.804, 8.478, 22.215], [1.815, 0.771, 19.971], [1.802, 4.594, 23.692], [8.809, 9.851, 23.683], [5.272, 8.78, 19.946], [7.95, 4.335, 16.36], [1.804, 8.476, 22.215], [8.824, 0.672, 19.896], [0.531, 3.944, 17.919], [0.033, 1.325, 18.245], [5.302, 1.791, 23.746], [5.304, 3.23, 22.218], [5.308, 8.476, 22.216], [1.798, 7.037, 23.745], [7.055, 9.888, 21.735], [0.05, 5.89, 23.321], [5.19, 2.228, 18.021], [1.892, 8.69, 20.043], [1.805, 3.228, 22.216], [3.552, 5.89, 23.323], [5.232, 0.84, 19.734], [8.803, 1.791, 23.745], [7.056, 4.636, 21.736], [0.154, 10.197, 19.538], [6.562, 6.504, 18.872], [3.307, 2.03, 15.007], [0.008, 6.815, 18.405], [0.122, 6.73, 16.268], [0.784, 9.408, 17.768], [7.711, 9.199, 15.909], [3.383, 1.056, 18.031], [8.826, 2.01, 18.456], [1.943, 7.312, 18.769], [5.949, 7.848, 15.828], [3.874, 8.774, 14.74], [5.234, 4.556, 13.682], [8.96, 2.656, 16.591], [7.926, 2.429, 10.722], [3.628, 9.026, 17.8], [0.189, 3.242, 15.927], [3.976, 1.176, 13.332], [8.76, 6.003, 20.266], [0.206, 2.441, 14.216], [7.081, 8.975, 18.022], [3.577, 3.577, 18.158], [4.688, 6.418, 13.816], [3.245, 10.07, 13.526]]}, "structure_after_r2SCAN": {"cell_angstrom": [10.5, 10.5, 29.0], "elements": "Si O O O O Si Si O O O Si O Si O O Si Si O Si Si O O O O O O O Si O O Si O O O O O O O Si O Si Si O O Si O Si O O O O Si O O O O Si O O O Si O O Si O O Si O O Si Si Si O Hf Hf O O O O O O O O Hf O Hf O O O O O Hf O Hf O Hf O O O O O Hf Hf O O Hf Hf O O O O O Hf Hf O O O O Hf Hf O O O O Hf Hf O O O O Hf Hf O O Hf Hf O Hf Hf O O O Hf O Sn O Sn O Sn O Ga Ga O O Sn O O O Ga O O O O O O Ga", "tags": "0000010110110111001010101011001011000011011001010110110111100001101001002212221211111122212121211221211122121112221111221221121112222221122122111111111111111111111111", "positions_angstrom": [[2.89, 8.423, 5.825], [7.888, 6.806, 6.173], [8.286, 2.009, 7.151], [9.665, 8.575, 5.677], [4.387, 8.602, 5.25], [10.43, 2.992, 12.751], [6.776, 9.222, 8.706], [4.142, 3.576, 9.558], [0.512, 4.529, 12.652], [8.072, 8.752, 7.842], [10.005, 8.657, 11.111], [0.522, 5.33, 10.154], [1.938, 3.24, 6.892], [7.268, 0.212, 9.246], [1.286, 8.001, 14.894], [9.537, 5.884, 9.842], [1.843, 8.073, 8.366], [3.144, 2.26, 6.412], [5.536, 7.673, 14.264], [1.388, 6.0, 6.367], [6.447, 4.084, 11.988], [4.971, 0.527, 5.66], [0.707, 8.168, 12.07], [1.742, 9.541, 5.468], [8.556, 5.058, 10.846], [8.966, 5.626, 8.361], [9.657, 7.501, 10.016], [7.966, 3.734, 11.583], [0.643, 9.047, 7.825], [0.4, 2.81, 6.588], [0.48, 1.106, 10.138], [2.182, 4.626, 6.129], [3.353, 8.749, 12.033], [8.825, 3.312, 12.91], [7.006, 9.18, 5.415], [5.868, 2.868, 6.104], [1.496, 6.551, 7.898], [10.315, 5.756, 6.069], [2.187, 7.829, 11.492], [6.572, 8.478, 10.189], [8.16, 8.385, 6.248], [7.064, 1.1, 10.581], [8.652, 8.676, 11.989], [10.125, 0.452, 6.197], [8.85, 5.644, 6.738], [2.11, 1.403, 9.962], [0.329, 9.528, 6.287], [2.134, 8.15, 9.906], [4.987, 1.571, 8.163], [10.597, 2.11, 11.372], [2.42, 6.256, 11.773], [9.874, 1.693, 7.169], [10.462, 10.115, 10.556], [7.0, 0.083, 11.828], [2.157, 7.042, 5.39], [6.336, 8.351, 13.004], [7.087, 8.97, 11.706], [2.329, 3.709, 11.167], [5.568, 1.762, 15.905], [5.635, 9.435, 7.58], [4.702, 1.822, 6.571], [6.578, 3.609, 8.466], [3.113, 8.473, 7.442], [1.449, 5.01, 11.442], [2.67, 0.042, 14.814], [1.97, 3.516, 8.477], [2.662, 2.956, 9.803], [10.328, 1.296, 8.654], [8.047, 4.34, 6.274], [5.418, 2.723, 9.198], [7.188, 3.207, 6.996], [5.518, 9.542, 5.966], [4.165, 1.78, 21.662], [0.664, 0.31, 23.055], [2.648, 8.909, 16.035], [7.66, 1.779, 21.666], [5.91, 4.267, 23.431], [5.915, 6.708, 23.482], [7.157, 3.52, 17.548], [5.916, 9.516, 23.428], [9.303, 7.25, 16.298], [3.941, 3.631, 14.134], [10.476, 4.749, 15.409], [4.106, 9.893, 19.323], [5.931, 3.431, 19.805], [11.029, 4.681, 19.313], [0.661, 4.308, 21.474], [0.659, 7.031, 21.669], [0.67, 9.559, 21.47], [7.686, 0.972, 17.934], [2.417, 9.514, 23.426], [7.582, 10.011, 19.388], [4.162, 4.308, 21.476], [4.053, 4.475, 19.43], [0.662, 1.782, 21.668], [7.77, 4.414, 19.333], [2.412, 3.155, 19.871], [4.163, 7.029, 21.672], [9.41, 4.267, 23.43], [2.363, 2.272, 16.089], [7.667, 7.027, 21.663], [2.412, 2.008, 18.178], [9.058, 7.03, 18.399], [9.177, 4.967, 17.775], [2.417, 1.455, 23.478], [4.165, 0.309, 23.053], [5.818, 7.525, 17.836], [9.409, 6.712, 23.489], [7.092, 4.689, 14.904], [2.631, 6.8, 16.637], [9.495, 8.452, 19.759], [4.169, 9.554, 21.471], [7.663, 5.561, 23.058], [9.411, 2.897, 21.957], [4.486, 6.195, 18.489], [5.656, 1.861, 10.531], [2.327, 5.596, 19.675], [9.402, 3.088, 19.627], [7.662, 0.312, 23.057], [9.412, 8.147, 21.954], [2.409, 0.475, 19.706], [2.41, 4.264, 23.43], [9.417, 9.52, 23.422], [5.869, 8.495, 19.68], [8.49, 4.114, 16.112], [2.412, 8.145, 21.954], [9.413, 0.393, 19.676], [1.072, 3.608, 17.691], [0.598, 1.009, 17.986], [5.91, 1.46, 23.484], [5.912, 2.899, 21.956], [5.916, 8.145, 21.955], [2.406, 6.706, 23.484], [7.663, 9.557, 21.473], [0.658, 5.56, 23.06], [5.788, 1.97, 17.871], [2.466, 8.389, 19.764], [2.413, 2.897, 21.954], [4.16, 5.559, 23.062], [5.809, 0.558, 19.512], [9.411, 1.46, 23.484], [7.664, 4.305, 21.475], [0.723, 9.9, 19.341], [7.146, 6.226, 18.637], [3.873, 1.806, 14.877], [0.593, 6.525, 18.122], [0.687, 6.491, 16.005], [1.303, 9.174, 17.523], [8.243, 8.922, 15.657], [3.983, 0.74, 17.755], [9.386, 1.735, 18.192], [2.574, 7.004, 18.508], [6.42, 7.649, 15.675], [4.314, 8.656, 14.665], [5.606, 4.467, 13.693], [9.464, 2.401, 16.381], [8.071, 2.372, 10.665], [4.163, 8.698, 17.598], [0.691, 2.975, 15.742], [4.522, 0.927, 13.218], [9.36, 5.738, 20.002], [0.549, 2.279, 14.029], [7.679, 8.691, 17.777], [4.131, 3.277, 17.892], [4.955, 6.288, 13.771], [3.681, 9.87, 13.332]]}, "run_times": ["melt and quench of 2 cells with the learned potential PET-MAD, 64 runs (166 atoms): 2,485 to 5,979 s each on 4 vCPUs (AMD EPYC, Intel Xeon).", "r²SCAN relaxation, 128 runs (166 atoms): 150 to 1,558 s each on 16 vCPUs (AMD EPYC, Intel Xeon).", "HSE06 single point, 4 runs (166 atoms): 434 to 637 s each on 16 vCPUs (AMD EPYC)."]}